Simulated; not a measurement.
{"material": "amorphous SiO₂/largely crystalline HfO₂ with an oxide layer of 50% Ba and 50% In, at 3.6×10¹⁴ cations/cm²", "family": "thinner and thicker dipole layers between amorphous silica and largely crystalline hafnia", "design": {"dopant": "Ba", "codopant": "In", "share": 50, "cations": 4}, "added_cations_1e14_per_cm2": {"Ba": 1.81, "In": 1.81}, "method": "Learned potentials made this structure. NEP89 quenched the two films, and PET-MAD relaxed them, and then, with every mass set to 25 u, melted the middle of the stack at 5000 K, held it at 3200 K for 4.5 ps, cooled it to 1400 K in 9 ps and then to 100 K, and relaxed it. r²SCAN at 500 eV (PAW, Γ point, dipole correction) then relaxed it for up to 12 steps, towards 0.12 eV/Å. Atoms tagged 0 stayed where the potentials put them, and those tagged 2 moved as one body. The undoped stacks' and crystalline oxides' values were calculated beforehand in the DFT code, with the same PAW files. A threshold shift is the vacuum step of a blank, which is the same stack with a layer of HfO₂, less this stack's. The blank's layer has as many cations as this one. What HSE06 adds to the blank is taken from a blank with eight. No cell was tested for whether bonds still join the silica to the hafnia.", "check_against_measurements": "At this dose the method failed its check. With La, Al and Y, mean shifts from the blank were 0.165 V off, where predicting no shift gives 0.166, though the three came out in the measured order. From the stack with no layer, which wasn't the check's zero, they were 0.05 V off. The measured values were interpolated or scaled from other doses, and the other elements and quantities are unchecked at this one. No measured shift was compared for Ba. No measured shift was compared for In.", "limits": "There is no silicon channel, gate metal or fixed charge, and the layer was put at the interface by hand. The potentials have no explicit long-range electrostatics. PET-MAD's energies favour large dipoles more than r²SCAN's do, so it probably exaggerates differences between layers. The slab's free faces can set its gap. The melt's height is fixed by an assumed volume for each oxide, which the added thickness mostly repeats.", "note": "This is one small glass. Its step scatters from glass to glass by 0.6 to 1.2 V, depending on the layer, so only the mean of many is a prediction. A state's shares are as the DFT code divides it among the atoms, and another division would give other shares.", "zero_of_the_shifts": "The blank only adds HfO₂ to HfO₂, which should shift nothing, yet its vacuum step lies 0.21 ± 0.05 V from that of the stack with no layer, for an unknown cause. So the zero of these shifts is unsure by about that much, and those from the blank were mostly more negative than the measured ones.", "threshold_shift_of_all_cells_V": {"mean": -0.468, "standard_error": 0.082, "cells": 128, "mean_from_the_stack_with_no_layer": -0.255}, "r2SCAN": {"vacuum_step_hafnia_less_silica_eV": -0.214, "slab_gap_eV": 3.314, "highest_filled_state_shares": {"O": 0.93, "Si": 0.0, "Hf": 0.06, "In": 0.0, "Ba": 0.0}, "lowest_empty_state_shares": {"O": 0.56, "Si": 0.04, "Hf": 0.15, "In": 0.23, "Ba": 0.02}, "threshold_shift_V": -0.958, "largest_force_left_eV_per_angstrom": 0.084, "dopants": {"Ba": {"effective_coordination_number": 4.68, "oxygen_bond_angstrom": 2.692, "share_of_its_oxygens_on_Si": 0.11, "share_of_its_oxygens_on_Hf": 0.89}, "In": {"effective_coordination_number": 4.35, "oxygen_bond_angstrom": 2.105, "share_of_its_oxygens_on_Si": 0.6, "share_of_its_oxygens_on_Hf": 0.7}}, "Si_O_Si_bridges": 44, "oxygens_on_one_Si": 8, "O_O_bonds": 0}, "structure_from_the_learned_potentials": {"cell_angstrom": [10.5, 10.5, 28.0], "elements": "O Si O Si O O O Si O O Si Si O O Si Si O Si O Si O O O O O O Si O O Si Si O Si O O O O O O O O O Si O Si Si Si Si O O O O O O O O Si Si O O O O Si Si O O Si O O O O Si O O Hf O Hf O O O O O O O Hf Hf O Hf O O O O O O O O O O O Hf O Hf O O O Hf Hf O Hf O Hf O O O O Hf O O O O O Hf Hf Hf O Hf O Hf O O O O O Hf Hf O Hf Hf Hf O Hf O Hf O In O In Ba O Ba O O O", "tags": "100110101110011100010110001110011100100000011001011110001000101100111110121121111111111222122111222222212111222122212121222111112221211222211122111111111", "positions_angstrom": [[5.702, 1.134, 12.375], [8.084, 5.656, 6.69], [2.458, 1.23, 7.886], [0.462, 1.575, 12.3], [4.133, 6.25, 10.071], [4.621, 7.228, 5.595], [2.422, 2.932, 9.949], [8.967, 0.831, 7.274], [3.782, 6.766, 12.733], [6.882, 8.759, 11.091], [2.79, 3.33, 11.457], [7.81, 8.662, 6.891], [7.625, 8.585, 8.524], [8.4, 6.59, 10.827], [3.099, 6.296, 11.328], [6.832, 9.478, 9.613], [8.011, 5.58, 8.318], [2.859, 3.557, 5.857], [8.404, 7.239, 6.363], [7.97, 6.353, 12.38], [5.014, 1.647, 7.332], [8.497, 7.336, 13.529], [9.65, 2.508, 12.041], [6.356, 9.006, 6.259], [0.539, 3.223, 8.054], [4.599, 8.04, 8.058], [5.748, 2.402, 11.36], [9.222, 4.281, 10.208], [6.35, 6.322, 12.508], [5.016, 5.669, 6.009], [3.93, 6.607, 8.484], [7.684, 0.294, 10.248], [1.241, 7.397, 9.326], [2.404, 4.881, 11.701], [9.648, 1.973, 6.325], [4.716, 5.544, 7.586], [0.206, 1.011, 13.797], [10.43, 6.488, 9.042], [6.643, 5.344, 5.925], [5.637, 10.237, 8.848], [2.336, 6.854, 8.242], [2.965, 3.714, 7.468], [6.07, 1.26, 8.479], [7.11, 3.232, 11.628], [5.156, 6.449, 13.6], [10.417, 3.417, 6.535], [4.815, 8.59, 6.529], [8.19, 9.797, 11.466], [9.85, 0.458, 8.568], [9.544, 9.21, 10.77], [5.913, 10.377, 14.791], [1.829, 2.466, 12.417], [1.853, 7.228, 10.85], [3.967, 4.629, 5.262], [7.546, 1.38, 7.832], [0.984, 8.976, 9.134], [5.06, 0.899, 13.877], [3.644, 0.997, 6.744], [3.87, 9.921, 6.314], [9.304, 4.615, 6.305], [4.381, 3.225, 11.708], [1.226, 3.705, 5.553], [9.036, 5.777, 9.568], [8.661, 3.675, 11.602], [8.76, 9.914, 6.486], [3.258, 1.998, 5.497], [0.014, 10.12, 9.813], [5.356, 7.704, 14.65], [5.729, 2.168, 9.767], [8.661, 4.871, 12.754], [0.65, 0.636, 10.954], [2.073, 2.758, 8.42], [4.873, 2.317, 14.682], [3.291, 9.061, 20.916], [4.55, 3.878, 15.87], [8.668, 9.357, 15.602], [1.538, 7.947, 21.202], [1.622, 7.674, 19.148], [1.103, 9.882, 15.758], [3.13, 2.279, 16.83], [1.59, 0.011, 18.861], [8.631, 7.756, 19.122], [5.08, 1.996, 18.963], [6.798, 7.584, 17.017], [3.331, 1.157, 18.579], [3.306, 6.252, 18.651], [3.644, 10.049, 17.221], [10.289, 0.034, 22.305], [8.538, 4.131, 22.731], [5.036, 4.131, 22.738], [5.173, 5.065, 14.415], [8.54, 1.325, 22.68], [1.541, 9.385, 22.729], [4.904, 7.773, 18.891], [10.334, 7.628, 17.128], [4.86, 5.059, 19.232], [10.288, 9.061, 20.916], [8.537, 9.383, 22.731], [5.038, 6.574, 22.681], [3.29, 5.281, 22.307], [10.286, 1.284, 20.72], [3.291, 0.03, 22.308], [1.536, 6.575, 22.674], [8.255, 5.31, 18.276], [1.534, 1.327, 22.677], [10.43, 1.322, 18.66], [8.21, 8.941, 17.555], [0.354, 2.013, 16.726], [6.789, 0.032, 22.307], [3.291, 3.811, 20.916], [8.537, 2.696, 21.205], [9.856, 10.208, 17.689], [6.785, 3.812, 20.917], [3.29, 1.284, 20.725], [5.039, 9.382, 22.734], [10.071, 6.187, 18.492], [6.783, 6.535, 20.725], [6.884, 10.331, 17.914], [6.786, 9.063, 20.915], [1.621, 2.533, 19.005], [10.288, 6.533, 20.721], [8.537, 7.947, 21.205], [6.787, 5.28, 22.309], [1.389, 8.957, 17.604], [6.181, 3.48, 16.98], [9.756, 0.552, 15.541], [4.782, 6.051, 17.01], [6.954, 1.814, 17.987], [1.541, 4.133, 22.731], [3.29, 6.534, 20.723], [5.042, 1.325, 22.683], [10.407, 4.937, 16.661], [8.54, 6.572, 22.675], [1.437, 3.735, 17.156], [4.817, 8.134, 16.739], [10.29, 3.809, 20.916], [5.038, 7.944, 21.206], [1.54, 2.695, 21.203], [10.29, 5.281, 22.304], [2.614, 4.622, 15.845], [6.405, 6.084, 18.591], [8.633, 2.314, 19.004], [5.038, 2.694, 21.208], [6.787, 1.286, 20.723], [7.218, 8.905, 14.189], [8.27, 10.232, 12.964], [2.705, 0.64, 15.484], [8.185, 4.239, 15.591], [8.232, 1.696, 16.242], [1.065, 6.655, 14.932], [1.56, 5.164, 18.599], [2.806, 7.588, 16.84], [3.546, 0.306, 13.72]]}, "structure_after_r2SCAN": {"cell_angstrom": [10.5, 10.5, 28.0], "elements": "O Si O Si O O O Si O O Si Si O O Si Si O Si O Si O O O O O O Si O O Si Si O Si O O O O O O O O O Si O Si Si Si Si O O O O O O O O Si Si O O O O Si Si O O Si O O O O Si O O Hf O Hf O O O O O O O Hf Hf O Hf O O O O O O O O O O O Hf O Hf O O O Hf Hf O Hf O Hf O O O O Hf O O O O O Hf Hf Hf O Hf O Hf O O O O O Hf Hf O Hf Hf Hf O Hf O Hf O In O In Ba O Ba O O O", "tags": "100110101110011100010110001110011100100000011001011110001000101100111110121121111111111222122111222222212111222122212121222111112221211222211122111111111", "positions_angstrom": [[5.565, 1.019, 12.048], [8.084, 5.656, 6.69], [2.458, 1.23, 7.886], [0.606, 1.544, 12.218], [4.124, 6.221, 10.051], [4.621, 7.228, 5.595], [2.471, 2.899, 9.929], [8.967, 0.831, 7.274], [3.753, 6.637, 12.676], [6.946, 8.815, 11.147], [2.86, 3.334, 11.418], [7.81, 8.662, 6.891], [7.625, 8.585, 8.524], [8.343, 6.549, 10.685], [3.06, 6.257, 11.277], [6.868, 9.508, 9.635], [8.011, 5.58, 8.318], [2.859, 3.557, 5.857], [8.404, 7.239, 6.363], [7.932, 6.292, 12.219], [5.014, 1.647, 7.332], [8.458, 7.411, 13.193], [9.78, 2.511, 12.084], [6.356, 9.006, 6.259], [0.539, 3.223, 8.054], [4.599, 8.04, 8.058], [5.776, 2.415, 11.277], [9.261, 4.217, 10.154], [6.32, 6.176, 12.354], [5.016, 5.669, 6.009], [3.93, 6.607, 8.484], [7.736, 0.312, 10.257], [1.236, 7.4, 9.314], [2.332, 4.85, 11.607], [9.648, 1.973, 6.325], [4.716, 5.544, 7.586], [0.419, 0.778, 13.617], [10.43, 6.488, 9.042], [6.643, 5.344, 5.925], [5.637, 10.237, 8.848], [2.336, 6.854, 8.242], [2.965, 3.714, 7.468], [6.07, 1.26, 8.479], [7.208, 3.088, 11.671], [5.131, 6.199, 13.469], [10.417, 3.417, 6.535], [4.815, 8.59, 6.529], [8.272, 9.856, 11.502], [9.85, 0.458, 8.568], [9.627, 9.278, 10.824], [5.746, 10.217, 14.379], [1.947, 2.452, 12.404], [1.832, 7.219, 10.835], [3.967, 4.629, 5.262], [7.546, 1.38, 7.832], [0.984, 8.976, 9.134], [4.854, 0.724, 13.52], [3.644, 0.997, 6.744], [3.87, 9.921, 6.314], [9.304, 4.615, 6.305], [4.46, 3.332, 11.607], [1.226, 3.705, 5.553], [9.065, 5.72, 9.524], [8.738, 3.612, 11.567], [8.76, 9.914, 6.486], [3.258, 1.998, 5.497], [0.058, 10.146, 9.79], [5.318, 7.447, 14.503], [5.811, 2.284, 9.676], [8.711, 4.868, 12.647], [0.758, 0.716, 10.811], [2.073, 2.758, 8.42], [4.721, 2.14, 14.284], [3.086, 8.439, 20.459], [4.399, 3.589, 15.602], [8.391, 8.853, 15.292], [1.334, 7.325, 20.744], [1.361, 7.078, 18.68], [0.852, 9.288, 15.289], [2.906, 1.767, 16.366], [1.382, -0.541, 18.382], [8.532, 7.185, 18.695], [4.861, 1.421, 18.518], [6.617, 6.959, 16.771], [3.103, 0.615, 18.102], [3.081, 5.672, 18.196], [3.477, 9.557, 16.78], [10.084, -0.588, 21.847], [8.333, 3.51, 22.273], [4.832, 3.509, 22.281], [5.157, 4.763, 14.151], [8.336, 0.704, 22.222], [1.336, 8.764, 22.271], [4.683, 7.174, 18.544], [10.153, 7.063, 16.645], [4.582, 4.405, 18.734], [10.083, 8.44, 20.458], [8.333, 8.762, 22.273], [4.834, 5.952, 22.224], [3.085, 4.659, 21.849], [10.081, 0.662, 20.263], [3.086, -0.591, 21.85], [1.331, 5.953, 22.216], [8.114, 4.719, 17.86], [1.33, 0.705, 22.22], [10.217, 0.76, 18.208], [7.979, 8.373, 17.191], [0.125, 1.453, 16.27], [6.584, -0.59, 21.85], [3.086, 3.19, 20.458], [8.332, 2.074, 20.747], [9.632, 9.642, 17.281], [6.58, 3.19, 20.46], [3.086, 0.663, 20.267], [4.834, 8.76, 22.277], [9.908, 5.645, 18.053], [6.579, 5.913, 20.268], [6.516, 9.691, 17.411], [6.582, 8.441, 20.457], [1.399, 1.972, 18.547], [10.084, 5.912, 20.263], [8.333, 7.325, 20.747], [6.582, 4.658, 21.851], [1.171, 8.4, 17.152], [6.033, 3.009, 16.692], [9.487, 0.014, 15.082], [4.596, 5.534, 16.61], [6.708, 1.209, 17.579], [1.337, 3.511, 22.273], [3.085, 5.913, 20.266], [4.837, 0.703, 22.226], [10.231, 4.388, 16.161], [8.335, 5.951, 22.217], [1.226, 3.185, 16.708], [4.658, 7.751, 16.559], [10.085, 3.188, 20.458], [4.834, 7.322, 20.748], [1.336, 2.074, 20.746], [10.085, 4.659, 21.846], [2.445, 4.185, 15.504], [6.21, 5.385, 18.159], [8.397, 1.691, 18.557], [4.833, 2.072, 20.75], [6.582, 0.664, 20.266], [6.955, 8.723, 13.855], [8.381, 10.289, 13.021], [2.276, 0.247, 14.944], [8.012, 3.639, 15.235], [8.003, 1.118, 15.855], [0.881, 6.151, 14.504], [1.34, 4.58, 18.163], [2.675, 7.099, 16.461], [3.386, 0.077, 13.29]]}, "run_times": ["melt and quench of 2 cells with the learned potential PET-MAD, 64 runs (153 atoms): 2,117 to 4,718 s each on 4 vCPUs (AMD EPYC, Intel Xeon).", "r²SCAN relaxation, 128 runs (153 atoms): 93 to 873 s each on 16 vCPUs (AMD EPYC, Intel Xeon).", "HSE06 single point, 4 runs (153 atoms): 339 to 853 s each on 16 vCPUs (AMD EPYC, Intel Xeon)."]}